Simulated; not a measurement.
{"formula": "S2Br2", "space_group": "Aea2", "property": "band gap", "method": {"name": "HSE06, without phonons or spin–orbit coupling, but for the values that name the coupling", "program": "dft", "known_error": ""}, "notes": ["HSE06's band edges were sought on its k-mesh, at points where the ground state's bands lie at or near their edges, and where its own levels pointed to a narrower gap. So a place that symmetry doesn't fix is usually taken from those bands, and is only rough.", "Coordinates of k are in the reciprocal axes of the conventional cell."], "structure": {"cell": {"a": 13.813, "b": 6.524, "c": 5.07}, "sites": [["S", "8b", 0.0458, 0.1117, 0], ["Br", "8b", 0.1644, 0.0627, 0.3083]], "relaxed_in": "r²SCAN+rVV10", "starting_structure": "a measured one from the Crystallography Open Database"}, "values": {"band_gap_eV": 2.88, "gap_type": "indirect", "valence_top_at": "near k = (0.5, 0.43, 0.43)", "conduction_bottom_at": "Γ", "least_direct_gap_eV": 3.08, "least_direct_gap_at": "near k = (0.5, 0.4, 0.4)", "band_gap_with_spin_orbit_eV": 2.83}, "ground_state": {"method": "r²SCAN+rVV10", "program": "dft", "energy_above_hull_meV_per_atom": 0, "band_gap_eV": 2.08, "magnetic_order": "none"}, "notes_on_the_results": {"notes": ["The gap with spin–orbit coupling is HSE06's, less the 0.05 eV that the coupling takes from the gap in r²SCAN on this structure."]}, "run_times": {"this_property": ["HSE06 single point with band energies (8 atoms, 50 k-points, bands at 8 k-points): 18 s on 16 vCPUs (AMD EPYC).", "r²SCAN single point, 2 runs (8 atoms): 6 s (48 k-points) and 14 s (216 k-points) on 4 vCPUs (AMD EPYC).", "r²SCAN single point with band energies, 2 runs (8 atoms, 48 k-points): 16 s (bands at 83 k-points) and 24 s (bands at 91 k-points) on 4 vCPUs (AMD EPYC).", "r²SCAN+SOC single point with band energies (8 atoms, 48 k-points, with a search for the band edges over many further k-points): 4.5 min on 16 vCPUs (AMD EPYC).", "Together these used 81 vCPU-minutes.", "Of these, the runs added for a study of the band edges with spin–orbit coupling (methods run: r²SCAN, r²SCAN+SOC) used 76 vCPU-minutes.", "A calculation may also rest on runs that weren't added for it."]}}